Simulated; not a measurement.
{"formula": "CrUSe4", "space_group": "P2/m", "property": "effective masses", "method": {"name": "r²SCAN+rVV10 without spin–orbit coupling or phonons, as the bare bands' conductivity masses, averaged over each edge's carriers at 300 K", "program": "The DFT code and BoltzTraP2 26.3.1"}, "notes": ["The layers lie in the ab plane.", "A carrier's mass is the harmonic mean over directions.", "The distance to the next band is the least at one k-point, among the states within 0.1 eV of the edge.", "The moments are held in their order, which a real crystal may have lost at 300 K. Another order, even of nearly the same energy, can halve or double a heavy mass.", "Values are capped at 50 mₑ. A heavier mass is only rough, and the interpolation's noise can make it far too light.", "In reality an actinide's 5f bands are much changed by spin–orbit coupling and by correlation, which are left out, so the figures for any edge that is made of them are only a rough guide.", "The remaining notes are on the crystal's structure and ground state.", "A partly filled 5f shell has several states in r²SCAN, and a calculation can end in one that is up to 0.1 eV per atom above the lowest, with another gap and another ranking of the magnetic orders.", "The ground state's moments on uranium are the spins alone, without the orbital moments that spin–orbit coupling brings. The real moments on uranium, and their order, may be quite different, or they may vanish.", "r²SCAN puts the filled 5f levels of uranium too high and the empty ones too low, so the real gap may be much wider than r²SCAN's.", "With spin–orbit coupling a gap in r²SCAN+rVV10 is usually too narrow, so it needn't be nearer the real one than the gap without.", "r²SCAN+rVV10 can choose the wrong magnetic order, or give one to a crystal that really has none."], "caution": "Some of these results are doubtful; see the notes after them.", "structure": {"cell": {"a": 6.4, "b": 3.898, "c": 6.141, "beta": 90.47}, "sites": [["Cr", "1a", 0, 0, 0], ["U", "1e", 0.5, 0.5, 0], ["Se", "2m", 0.3124, 0, 0.744], ["Se", "2n", 0.1446, 0.5, 0.236]], "relaxed_in": "r²SCAN+rVV10", "starting_structure": "a calculated one from the Alexandria database"}, "values": {"electron_mass_mₑ": 5.4, "electron_masses_by_direction_mₑ": {"along b": 2.5, "along a": 6.8, "along c": "over 50"}, "electron_mass_within_layers_mₑ": 3.6, "electron_density_of_states_mass_mₑ": 6.4, "effective_density_of_conduction_states_at_300_K_per_cm3": 4.1e+20, "distance_to_the_next_conduction_band_of_its_spin_eV": 0.0, "hole_mass_mₑ": 1.7, "hole_masses_by_direction_mₑ": {"at 13° from the normal to the bc plane": 1.4, "along b": 1.6, "at 13° from c": 2.4}, "hole_mass_within_layers_mₑ": 1.5, "hole_density_of_states_mass_mₑ": 1.6, "effective_density_of_valence_states_at_300_K_per_cm3": 5e+19, "distance_to_the_next_valence_band_of_its_spin_eV": 0.15}, "ground_state": {"method": "r²SCAN+rVV10", "program": "dft", "energy_above_hull_meV_per_atom": 50, "magnetic_order": "antiferromagnetic", "kind_of_order_is_decided_in_this_method": false}, "notes_on_the_results": {"notes": ["Electrons: 2.45 mₑ along b, 6.75 along a and 430 along c, with a harmonic mean of 5.37. Within the layers the mass runs from 2.45 mₑ along b to 6.75 along a, with a harmonic mean of 3.59. Their density-of-states mass, with all bands and valleys, is 6.39 mₑ. At the edge's own wavevector, the next band of its spin lies 0.04 eV higher. Among the states within 0.1 eV of the edge, that vertical distance falls to zero.", "The gap of these bands, 0.68 eV, is well under HSE06's, 1.29, so their edges may be other states than the real ones, or have other shapes.", "The magnetic cell is twice as large as the crystal's primitive cell. That folds the bands, so the next band can be the same one, brought from another wavevector.", "The remaining notes are on the crystal's structure and ground state.", "The magnetic order is undecided, since the lowest states are too close to rank with confidence.", "The gap depends on the order: in r²SCAN+rVV10 and on the same k-points, another state, with a net moment of 4.0 μB per formula unit, has a gap that is 0.08 eV narrower."], "on_the_method": {"known_error": "We have no test on magnets or on bands as narrow as its electrons', whose masses depend strongly on the functional, and whose real carriers often hop as small polarons."}}, "run_times": {"this_property": ["r²SCAN+rVV10 single point with band energies, 6 runs (12 atoms, 120 k-points, spin-polarised): from 14 s (bands at 55 k-points) to 51 s (bands at 320 k-points) on 16 vCPUs (AMD EPYC), summing to 3.3 min.", "BoltzTraP2, band interpolation and Boltzmann transport (12 atoms, 12 bands, 581 irreducible k-points): 23 s on 4 vCPUs (Intel Xeon).", "Together these used 55 vCPU-minutes."]}}